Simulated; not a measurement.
{"material": "amorphous Sn₅₈Zn₃₀In₁₂ oxide", "family": "amorphous oxide semiconductors", "design": {"base": "Sn", "second": "In", "second_percent": 12, "third": "Zn", "third_percent": 30, "fourth": null, "fourth_percent": 0}, "nominal_atomic_percent": {"In": 4.55, "O": 62.12, "Sn": 21.97, "Zn": 11.36}, "method": "One cell of this glass, which learned potentials quenched from the melt and DFT then relaxed. One cell's values scatter about the glass's. Springs kept the hot anions from pairing. So fast a quench leaves more disorder than a real glass has, and the composition may really crystallise or unmix. VASP then calculated the cells in r²SCAN+rVV10 at one k-point, without spin. A cell counts as relaxed if no force is over 0.15 eV/Å. A learned potential proposes how the ions follow a strain or a field, and directions in which it slides are pinned. That can leave one cell's modulus a fifth too high. The moduli are Voigt's averages, an upper bound. Neighbours are counted within 1.32 times the cation's usual distance to its three nearest anions, and their means are over the cations. The mean bond length averages each kind of bond's median. The formation energy is from the elements' crystals and molecules, whose runs had their own cutoff and k-meshes, with no correction. The electrons' responses are plain r²SCAN's. ε∞ is from our DFT code, by perturbation theory on a 3×3×3 mesh, with the cells as VASP had relaxed them. The ions' part of κ is VASP's, with Born charges from a finite field at one k-point. The spectrum is VASP's, of independent electrons on a 3×3×3 mesh, with the empty bands raised by HSE06's shift. Tauc's line is fitted where α is 30,000 to 200,000 per cm, and no gap is given where it ends well below the cells' lowest transitions. The index is at 633 nm, from our DFT code's ε∞, with that spectrum's dispersion.", "check_against_measurements": {"summary": "Against measurements on dense films and bulk glasses of oxides and oxynitrides, this method's mean error, and its root-mean-square error in a change, were: density 1% low and 5% (45 cases); Young's modulus 18% low and 21% (29 cases); index 1% high and 3% (34 cases); dielectric constant κ 3% low and 37% (76 cases); Tauc gap 13% low and 23% (31 cases, and 1 with no value). Over amorphous materials of all sorts, they were 1% high and 2% for 50 bond lengths, and 1% high and 13% for 53 coordination numbers. No formation energy or thermal conductivity was compared. Those cases had ε∞ from VASP's finite field at one k-point, so the index and κ with our DFT code's ε∞ haven't been compared with measurements.", "properties": {"density": {"bar": "met", "least_change_taken_as_resolved": "12%"}, "Young's modulus": {"bar": "missed, with an error in a change of 21% (23% among films), against a bar of 11% and 64% for predicting no change", "least_change_taken_as_resolved": "26%"}, "refractive index": {"bar": "missed, with an error in a change of 4.1% among films, against a bar of 3.5% and 19% for predicting no change", "least_change_taken_as_resolved": "7%"}, "dielectric constant κ": {"bar": "missed, with an error in a change of 37% (45% among films), against a bar of 15% and 90% for predicting no change", "least_change_taken_as_resolved": "57%"}, "mean bond length": {"bar": "missed, with an error in a change of 2.7% among films, against a bar of 2% and 22% for predicting no change", "least_change_taken_as_resolved": "4%"}, "mean coordination number": {"bar": "missed, with an error in a change of 13% (15% among films), against a bar of 10% and 69% for predicting no change", "least_change_taken_as_resolved": "17%"}}}, "atoms_in_the_cell": {"In": 4, "O": 61, "Sn": 22, "Zn": 11}, "density_g_per_cm3": 6.496, "youngs_modulus_gpa": 111.128, "mean_coordination": 5.378, "mean_bond_length_angstrom": 2.068, "formation_energy_ev_per_atom": -1.715, "static_dielectric_constant": 17.424, "refractive_index": 2.178, "bulk_modulus_gpa": 114.575, "shear_modulus_gpa": 41.517, "electronic_dielectric_constant": 4.523, "hse06_gap_between_levels_at_gamma_ev": 1.403, "failures": [], "structure_from_the_learned_potential": {"cubic_cell_side_angstrom": 10.696, "positions_angstrom": {"In": [[1.373, 2.452, 2.481], [9.024, 4.489, 1.329], [3.242, 9.828, 9.124], [2.33, 7.002, 7.725]], "O": [[2.497, 3.442, 1.049], [8.191, 6.36, 1.097], [7.45, 9.63, 5.691], [3.233, 5.293, 3.5], [7.93, 7.776, 7.856], [4.492, 9.915, 4.12], [10.343, 1.077, 5.685], [2.815, 5.141, 8.733], [5.564, 1.471, 0.243], [1.925, 1.384, 7.017], [9.119, 8.41, 10.248], [3.479, 6.03, 0.857], [5.023, 4.033, 10.677], [7.872, 4.02, 7.13], [5.835, 6.66, 9.871], [9.347, 0.013, 3.428], [9.471, 5.869, 8.813], [8.262, 2.661, 4.671], [0.584, 0.794, 1.406], [2.429, 9.265, 6.987], [8.306, 4.908, 3.453], [7.372, 1.248, 6.872], [8.141, 3.902, 10.107], [5.939, 6.74, 4.602], [4.691, 2.776, 2.9], [10.613, 0.008, 8.342], [0.693, 6.214, 6.549], [8.441, 8.051, 3.322], [0.007, 8.738, 1.757], [2.204, 1.957, 4.273], [7.15, 10.049, 9.01], [1.309, 9.716, 3.989], [4.66, 1.803, 5.887], [10.148, 2.929, 1.975], [2.595, 1.238, 9.642], [5.384, 5.739, 7.078], [9.323, 0.959, 10.404], [8.628, 6.32, 5.783], [5.049, 3.255, 8.173], [3.151, 6.907, 5.652], [4.65, 0.248, 8.096], [10.351, 3.671, 6.824], [7.553, 10.306, 1.488], [5.969, 7.981, 1.977], [0.535, 7.927, 8.501], [0.321, 3.156, 9.589], [0.693, 6.085, 0.481], [2.926, 8.293, 1.824], [6.492, 1.034, 3.836], [3.268, 7.77, 9.402], [5.281, 8.519, 6.813], [5.977, 4.037, 5.041], [5.988, 4.902, 2.443], [10.244, 8.801, 5.913], [2.681, 4.277, 5.891], [3.123, 0.764, 2.162], [1.454, 9.692, 10.492], [0.654, 6.833, 3.54], [0.32, 4.082, 4.432], [4.608, 9.636, 0.073], [7.683, 2.642, 1.683]], "Sn": [[6.276, 10.217, 7.274], [4.155, 4.421, 1.768], [7.112, 6.54, 2.881], [4.784, 5.134, 9.024], [6.69, 3.091, 3.335], [0.361, 7.948, 10.487], [9.391, 3.907, 8.582], [10.311, 8.634, 3.826], [9.064, 1.083, 1.698], [8.346, 0.65, 5.073], [4.445, 5.344, 5.224], [6.735, 7.199, 6.392], [1.822, 9.913, 1.986], [0.799, 10.353, 6.544], [1.17, 2.74, 5.823], [9.795, 7.201, 7.266], [4.496, 7.725, 0.482], [4.139, 1.177, 4.036], [0.614, 1.098, 9.939], [9.078, 4.391, 5.307], [1.575, 5.695, 4.849], [6.255, 2.878, 6.662]], "Zn": [[8.982, 10.085, 9.16], [3.766, 8.839, 5.521], [6.143, 9.809, 2.94], [8.527, 8.61, 1.394], [3.653, 1.861, 7.76], [6.309, 10.501, 10.637], [6.624, 2.899, 10.582], [7.844, 6.807, 9.777], [3.75, 1.615, 0.471], [1.909, 6.666, 1.993], [1.673, 4.583, 10.231]]}}, "structure_relaxed_by_dft": {"cubic_cell_side_angstrom": 10.681, "positions_angstrom": {"In": [[1.368, 2.466, 2.491], [9.05, 4.514, 1.31], [3.233, 9.816, 9.114], [2.326, 6.998, 7.711]], "O": [[2.49, 3.437, 1.051], [8.182, 6.374, 1.088], [7.42, 9.596, 5.675], [3.227, 5.274, 3.493], [7.91, 7.759, 7.853], [4.489, 9.891, 4.113], [10.323, 1.08, 5.679], [2.798, 5.135, 8.715], [5.567, 1.476, 0.184], [1.926, 1.376, 7.017], [9.114, 8.401, 10.218], [3.456, 6.023, 0.859], [5.021, 4.051, 10.66], [7.867, 3.997, 7.113], [5.82, 6.668, 9.857], [9.336, 0.017, 3.427], [9.469, 5.857, 8.793], [8.26, 2.654, 4.647], [0.583, 0.796, 1.416], [2.423, 9.243, 6.974], [8.312, 4.914, 3.435], [7.356, 1.235, 6.859], [8.146, 3.917, 10.091], [5.927, 6.73, 4.586], [4.691, 2.766, 2.885], [10.602, 0.013, 8.322], [0.69, 6.207, 6.533], [8.407, 8.05, 3.331], [0.006, 8.727, 1.764], [2.207, 1.937, 4.275], [7.134, 10.023, 8.989], [1.308, 9.696, 4.015], [4.659, 1.796, 5.881], [10.139, 2.937, 1.961], [2.594, 1.244, 9.635], [5.388, 5.734, 7.065], [9.306, 0.958, 10.386], [8.616, 6.306, 5.775], [5.041, 3.263, 8.169], [3.15, 6.894, 5.639], [4.628, 0.248, 8.082], [10.351, 3.665, 6.807], [7.551, 10.288, 1.49], [5.952, 7.966, 1.973], [0.539, 7.919, 8.488], [0.327, 3.146, 9.568], [0.656, 6.055, 0.493], [2.909, 8.275, 1.843], [6.49, 1.025, 3.831], [3.251, 7.755, 9.403], [5.253, 8.5, 6.812], [5.974, 4.023, 5.031], [5.975, 4.9, 2.446], [10.206, 8.794, 5.912], [2.692, 4.264, 5.891], [3.131, 0.756, 2.165], [1.453, 9.679, 10.482], [0.634, 6.817, 3.549], [0.334, 4.065, 4.409], [4.585, 9.634, 0.089], [7.674, 2.643, 1.675]], "Sn": [[6.25, 10.197, 7.263], [4.148, 4.415, 1.761], [7.104, 6.53, 2.871], [4.769, 5.143, 9.007], [6.687, 3.09, 3.321], [0.36, 7.931, 10.475], [9.384, 3.897, 8.559], [10.283, 8.618, 3.828], [9.047, 1.09, 1.694], [8.329, 0.644, 5.069], [4.448, 5.338, 5.216], [6.728, 7.21, 6.369], [1.82, 9.901, 2.002], [0.8, 10.335, 6.524], [1.184, 2.734, 5.82], [9.778, 7.195, 7.26], [4.477, 7.72, 0.493], [4.148, 1.173, 4.029], [0.613, 1.094, 9.931], [9.072, 4.38, 5.288], [1.579, 5.68, 4.842], [6.241, 2.872, 6.659]], "Zn": [[8.968, 10.076, 9.131], [3.74, 8.824, 5.498], [6.159, 9.775, 2.952], [8.509, 8.588, 1.378], [3.64, 1.875, 7.793], [6.308, 10.471, 10.632], [6.624, 2.913, 10.545], [7.824, 6.796, 9.752], [3.764, 1.594, 0.481], [1.892, 6.641, 2.001], [1.668, 4.567, 10.217]]}}, "run_times": ["r²SCAN response to a field in our DFT code, 4 runs (98 to 103 atoms): 27 to 31 s each on one H100."]}